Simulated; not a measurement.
{"formula": "La2EuS4", "space_group": "I-42d", "property": "phonon spectrum", "method": {"name": "harmonic phonons by finite displacements in r²SCAN", "program": "The DFT code for the forces and phonopy 4.13 for the interpolation, with our own scripts for the force constants and sums", "known_error": "In our tests of r²SCAN on magnetic insulators, mostly with a U, the highest optical frequency at Γ, without any longitudinal shift, was typically 1% from the measured one and at worst 35% (17 crystals), and the entropy, which lacks the spins' part, up to 22% too low (4)."}, "notes": ["The force constants are from frozen waves at 4 distinct wavevectors, on a superlattice that is at least 15 Å across.", "The LO–TO splitting is from Born charges and ε∞ found by perturbation theory with PBEsol+U, on the crystal as relaxed in PBEsol+U, with a U of 8.8 eV on Eu, so the longitudinal modes and the highest frequency are less sure than the rest.", "The sums over the modes are given whether or not the crystal survives to each temperature, and leave out anharmonicity, thermal expansion and the spins' part.", "An instability between the calculated wavevectors could be missed, as could a weak one to a uniform strain.", "The Debye temperature is that of a Debye spectrum with the same mean frequency, and can lie far from the usual one, which rests on the sound waves.", "The dispersion's lines are in the reciprocal axes of the conventional cell, and run from Γ up to the wave that doubles the primitive cell. A point with * is interpolated, which is least sure for the lowest branches, and can make a real mode imaginary. At ζ = 0 the longitudinal modes have their shift for that direction.", "Wavevectors q are in the reciprocal axes of the conventional cell.", "The remaining notes are on the crystal's structure and ground state.", "r²SCAN can make the volume of a compound of divalent Eu 5% too small.", "r²SCAN puts europium's filled 4f states too high, so the real gap may be much wider than r²SCAN's.", "r²SCAN can choose the wrong magnetic order, or give one to a crystal that really has none."], "caution": "The crystal's structure or ground state is in some doubt; see the notes after the results.", "values": {"has_imaginary_modes": false, "highest_frequency_cm-1": 285, "optical_frequencies_at_gamma_cm-1": [73, 76, 76, 78, 79, 92, 92, 95, 110, 119, 120, 120, 130, 130, 134, 165, 169, 169, 174, 174, 176, 178, 181, 181, 189, 208, 208, 211, 219, 227, 227, 235, 246, 251, 258, 261, 278, 278, 283], "frequencies_at_zone_boundary_cm-1": {"q = (1/2, 1/2, 0)": [56, 56, 68, 68, 76, 76, 86, 86, 93, 93, 97, 97, 108, 108, 117, 117, 135, 135, 170, 170, 176, 176, 180, 180, 187, 187, 197, 197, 206, 206, 229, 229, 240, 240, 244, 244, 253, 253, 265, 265, 282, 282], "q = (1/2, 0, 1/2)": [56, 57, 65, 65, 77, 77, 85, 86, 92, 94, 97, 102, 111, 112, 117, 119, 132, 141, 167, 169, 173, 175, 176, 183, 185, 188, 193, 200, 203, 206, 232, 232, 238, 238, 242, 246, 253, 254, 268, 273, 278, 280], "q = (0, 0, 1)": [70, 70, 72, 72, 72, 72, 75, 75, 77, 77, 104, 104, 115, 115, 122, 122, 136, 136, 167, 167, 174, 174, 188, 188, 189, 189, 194, 194, 198, 198, 229, 229, 232, 232, 235, 235, 260, 260, 275, 275, 275, 275]}, "dispersion_cm-1": {"(ζ, 0, 0)": {"ζ = 0": [0, 0, 0, 73, 76, 77, 78, 79, 92, 93, 95, 110, 119, 120, 120, 130, 133, 134, 165, 169, 170, 174, 176, 178, 178, 181, 189, 207, 208, 211, 219, 227, 227, 235, 246, 251, 258, 261, 267, 278, 281, 283], "ζ = 1/2*": [42, 45, 66, 71, 77, 80, 83, 87, 88, 90, 92, 99, 110, 111, 120, 128, 131, 140, 167, 171, 173, 178, 179, 182, 184, 188, 189, 198, 200, 207, 230, 231, 234, 238, 243, 246, 252, 253, 269, 269, 280, 284], "ζ = 1": [70, 70, 72, 72, 72, 72, 75, 75, 77, 77, 104, 104, 115, 115, 122, 122, 136, 136, 167, 167, 174, 174, 188, 188, 189, 189, 194, 194, 198, 198, 229, 229, 232, 232, 235, 235, 260, 260, 275, 275, 275, 275]}, "(ζ, ζ, 0)": {"ζ = 0": [0, 0, 0, 73, 76, 77, 78, 79, 92, 93, 95, 110, 119, 120, 120, 130, 133, 134, 165, 169, 170, 174, 176, 178, 178, 181, 189, 207, 208, 211, 219, 227, 227, 235, 246, 251, 258, 261, 267, 278, 281, 283], "ζ = 1/4*": [33, 38, 58, 70, 74, 78, 81, 82, 88, 93, 96, 104, 106, 114, 125, 126, 131, 138, 169, 170, 172, 177, 177, 179, 183, 184, 190, 203, 204, 210, 224, 233, 234, 234, 245, 249, 250, 258, 268, 271, 282, 284], "ζ = 1/2": [56, 56, 68, 68, 76, 76, 86, 86, 93, 93, 97, 97, 108, 108, 117, 117, 135, 135, 170, 170, 176, 176, 180, 180, 187, 187, 197, 197, 206, 206, 229, 229, 240, 240, 244, 244, 253, 253, 265, 265, 282, 282]}, "(0, 0, ζ)": {"ζ = 0": [0, 0, 0, 73, 76, 76, 78, 79, 92, 92, 95, 110, 120, 120, 124, 130, 130, 134, 165, 169, 169, 174, 174, 176, 178, 181, 181, 208, 208, 211, 218, 227, 227, 235, 246, 251, 258, 261, 278, 278, 281, 283], "ζ = 1/2*": [45, 45, 69, 69, 76, 76, 76, 89, 92, 92, 93, 105, 105, 111, 125, 129, 129, 141, 168, 168, 174, 174, 175, 181, 181, 183, 192, 200, 205, 205, 224, 235, 236, 236, 238, 242, 254, 259, 273, 273, 280, 283], "ζ = 1": [70, 70, 72, 72, 72, 72, 75, 75, 77, 77, 104, 104, 115, 115, 122, 122, 136, 136, 167, 167, 174, 174, 188, 188, 189, 189, 194, 194, 198, 198, 229, 229, 232, 232, 235, 235, 260, 260, 275, 275, 275, 275]}}, "density_of_states": {"bin_width_cm-1": 20, "percent_of_modes": [0, 1, 3, 11, 12, 8, 8, 1, 12, 11, 5, 10, 9, 7, 2]}, "mean_frequency_cm-1": 165, "mean_frequency_by_element_cm-1": {"La": 109, "Eu": 91, "S": 211}, "debye_temperature_of_the_mean_frequency_K": 316, "widest_gap_cm-1": 24, "branch_groups": [{"branches": 18, "range_cm-1": [0, 141], "kinetic_energy_percent": {"La": 59, "Eu": 31}}, {"branches": 12, "range_cm-1": [165, 211], "kinetic_energy_percent": {"S": 90}}, {"branches": 12, "range_cm-1": [218, 285], "kinetic_energy_percent": {"S": 96}}], "zero_point_energy_meV_per_atom": 30.6, "vibrational_free_energy_meV_per_atom": {"50 K": 30, "100 K": 26, "200 K": 7, "298 K": -24, "600 K": -160, "1000 K": -400}, "vibrational_entropy_J_per_K_mol_atoms": {"50 K": 3.7, "100 K": 11.8, "200 K": 25.1, "298 K": 34.2, "600 K": 51.1, "1000 K": 63.7}, "isochoric_heat_capacity_J_per_K_mol_atoms": {"50 K": 7.4, "100 K": 15.9, "200 K": 21.9, "298 K": 23.5, "600 K": 24.6, "1000 K": 24.8}, "isochoric_specific_heat_at_298_K_J_per_g_K": 0.294, "mean_on_site_force_constant_N_per_m": {"La": 112, "Eu": 84, "S": 89}, "rms_displacement_along_one_axis_at_298_K_Å": {"La": 0.085, "Eu": 0.092, "S": 0.091}, "rms_displacement_along_one_axis_at_0_K_Å": {"La": 0.036, "Eu": 0.037, "S": 0.052}, "rms_displacement_by_axis_at_298_K_Å": {"La": {"c": 0.081, "perpendicular to c": 0.087}, "Eu": {"c": 0.1, "perpendicular to c": 0.088}, "S": {"c": 0.09, "perpendicular to c": 0.091}}}, "structure": {"cell": {"a": 8.772, "c": 8.726}, "sites": [["La", "8d", 0.3705, 0.25, 0.125], ["Eu", "4a", 0, 0, 0], ["S", "16e", 0.0737, 0.1763, 0.304]], "relaxed_in": "r²SCAN", "starting_structure": "a calculated one from the Alexandria database"}, "ground_state": {"method": "r²SCAN", "program": "dft", "energy_above_hull_meV_per_atom": 0, "magnetic_order": "ferromagnetic", "kind_of_order_is_decided_in_this_method": false}, "notes_on_the_results": {"notes": ["The optical frequencies at Γ are without the shift of the longitudinal modes, which takes none above the highest.", "The zone's boundary is listed only where a wave doubles the cell. The softest mode there has 55% of its kinetic energy on Eu, 33% on La and 12% on S. Eu moves furthest.", "The forces are those of its calculated ferromagnetic order at 0 K.", "The remaining notes are on the crystal's structure and ground state.", "Learned potentials relaxed some other structures of this formula and put them higher, and DFT didn't calculate them, so one may still be lower.", "The magnetic order is undecided, since the lowest states are too close to rank with confidence.", "The gap depends on the order: in r²SCAN and on the same k-points, another state, with opposed spins and no net moment, has a gap that is 0.10 eV wider."]}, "run_times": {"this_property": ["r²SCAN single point, 51 runs (spin-polarised): from 16 s (14 atoms, 6×6×6 k-mesh) to 9.6 min (28 atoms, 108 k-points) on 16 vCPUs, summing to 2.7 h.", "PBEsol+U single point, 2 runs (14 atoms, spin-polarised): 17 s (3×3×3 k-mesh) and 29 s (5×5×5 k-mesh) on 4 vCPUs (AMD EPYC).", "PBEsol+U relaxation (14 atoms, 3×3×3 k-mesh, spin-polarised, 5 steps): 25 s on 4 vCPUs (AMD EPYC).", "PBEsol+U single point with band energies (14 atoms, 5×5×5 k-mesh, bands at 38 k-points, spin-polarised): 12 s on 16 vCPUs (AMD EPYC).", "PBEsol+U single point with band energies (14 atoms, 5×5×5 k-mesh, bands at 12 k-points, spin-polarised): 32 s on 4 vCPUs (AMD EPYC).", "PBEsol+U DFPT permittivity and Born charges with their ground state (14 atoms, 4×4×4 k-mesh, further k-points of its own for the field's response, spin-polarised): 40 s on 16 vCPUs (AMD EPYC).", "phonopy, phonon spectrum and thermal properties from given force constants (14 atoms): 3 s on 4 vCPUs (Intel Xeon).", "phonopy, phonon density of states from given force constants (14 atoms): 2 s on 4 vCPUs (Intel Xeon).", "phonopy, phonon dispersion from given force constants (14 atoms): 2 s on 4 vCPUs (Intel Xeon).", "Together these used 43 vCPU-hours."]}}